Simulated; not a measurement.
{"formula": "NaInSe2", "space_group": "R-3m", "property": "the band gap in LAK, TASK, mTASK or HLE17, semilocal stand-ins for a hybrid", "method": {"name": "a meta-GGA made for gaps, starting from the crystal as relaxed in r²SCAN", "program": "VASP 6.6.1", "settings": {"functional": "mTASK"}, "run_in": "mTASK", "in_general": "Each meta-GGA is self-consistent on the ground state's structure and magnetic order, without spin–orbit coupling. Against measured gaps, our mean signed errors for s–p semiconductors and for insulators over 4.5 eV were: TASK +0.1 and −0.5 eV, mTASK +0.4 and +0.5, LAK −0.2 and −2.4, HLE17 −0.3 and −1.7, and r²SCAN −0.6 and −2.5. All were low for oxides with empty d shells, and TASK averaged −0.7 in oxides and fluorides. VASP gives the levels, and our own scripts find the band edges. Any check in GPAW calls Libxc through a wrapper of our own for LAK and HLE17, and makes some of its PAW files afresh."}, "values": {"band_gap_in_mTASK_in_eV": 2.57, "excess_of_the_least_direct_gap_over_the_band_gap_in_mTASK_in_eV": 0.27}, "structure": {"cell": {"a": 3.997, "c": 20.88}, "sites": [["Na", "3a", 0, 0, 0], ["In", "3b", 0, 0, 0.5], ["Se", "6c", 0, 0, 0.2406]], "relaxed_in": "r²SCAN", "starting_structure": "a measured one from the Crystallography Open Database"}, "notes_on_the_results": {"notes": ["Band gap in mTASK, by VASP, on the structure that r²SCAN gave: 2.57 eV, indirect, from a point near k = (0, 0.13, 0.78) to the zone-boundary point k = (0, 0.5, 1). The least direct gap is 2.84 eV, at the zone-boundary point k = (0, 0.5, 1). Here k is in the reciprocal axes of the conventional cell.", "Band gap in r²SCAN itself, by our DFT code in the ground state: 1.49 eV, indirect, from a point near k = (0, 0.13, 1.04) to the zone-boundary point k = (0, 0.5, 1)."]}, "run_times": {"this_calculation": ["VASP, mTASK ground state and band-edge search (4 atoms, 108 k-points): 2.6 min on 16 vCPUs (Intel Xeon)."]}}